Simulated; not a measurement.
{"formula": "Ba2ZrTiN4", "space_group": "P4mm", "property": "refractive index and optical absorption", "method": {"name": "r²SCAN by independent particles, moved to HSE06's gap, without excitons, local fields, phonons or spin–orbit coupling", "program": "dft", "known_error": "In our tests on 54 crystals with direct gaps over 1.2 eV, it missed the refractive index measured below the gap by 3% on average, while Abbe numbers were about a quarter too high, and absorption near the edge was often only half the measured."}, "notes": ["The onsets share the error of HSE06's gap. In our tests on 150 semiconductors to which it gave 1 to 4 eV, HSE06 missed the measured gap by 0.3 eV on average, and was up to about 1 eV too narrow in ionic ones.", "The remaining notes are on the crystal's structure and ground state.", "The gap in r²SCAN is typically 20 to 30% too narrow, by our tests."], "structure": {"cell": {"a": 4.066, "c": 8.283}, "sites": [["Ba", "1a", 0, 0, 0], ["Ba", "1b", 0.5, 0.5, 0.3191], ["Zr", "1a", 0, 0, 0.5948], ["Ti", "1b", 0.5, 0.5, 0.7635], ["N", "1a", 0, 0, 0.3531], ["N", "1b", 0.5, 0.5, 0.9816], ["N", "2c", 0.5, 0, 0.6924]], "relaxed_in": "r²SCAN", "starting_structure": "a calculated one from the Open Quantum Materials Database"}, "values": {"refractive_index_at_long_wavelengths": 2.59, "electronic_permittivity": 6.7, "refractive_index_at_589_nm": 2.78, "refractive_index_at_589_nm_by_polarisation": {"across c": 2.76, "along c": 2.84}, "birefringence_at_long_wavelengths": 0.086, "birefringence_at_589_nm": 0.084, "abbe_number": null, "onset_of_direct_absorption_at_1_per_μm_eV": 1.92, "onset_above_band_gap_eV": 0.0, "onset_of_direct_absorption_at_10_per_μm_eV": 2.99, "direct_absorption_at_589_nm_per_μm": 4.7, "efficiency_of_an_ideal_solar_cell_0.5_μm_thick_by_direct_absorption_percent": 24.1}, "ground_state": {"method": "r²SCAN", "program": "dft", "energy_above_hull_meV_per_atom": 8, "magnetic_order": "none"}, "notes_on_the_results": {"notes": ["Every transition is moved up by 0.73 eV, which makes the least direct gap 1.92 eV, as in HSE06. That is also its band gap.", "The transition across r²SCAN's least direct gap, at Z, is allowed: its Kane energy 2|p|²/m is 1.63 eV, as a mean over polarisations (2.4 across c and 0.00 along c). That is summed over the 2 transitions within about 0.03 eV of the lowest.", "Some polarisation reaches 1 per μm at 1.92 eV, and at 2.93 eV all of them do, a spread of 1.01 eV. By axis, it is first reached at 1.92 eV across c and 2.93 eV along c.", "Up to 9 eV, the mean ε₂, smoothed by 0.1 eV, has peaks of 1.2 at 2.1 eV, 5.1 at 3.7 eV, 7.6 at 6.2 eV and 7.7 at 7.5 eV.", "Light of 589 nm lies above the direct gap, so the index there is the real part of a complex one, which we haven't tested and which can change fast with the wavelength. The mean index doesn't rise from 656 nm to 486, where it is 2.95 and 2.89, so it has no Abbe number.", "Sunlight (AM1.5G) offers 16.5 mA/cm² above the band gap of 1.92 eV, of which a film 500 nm thick on a mirror, with no reflection at its front, absorbs 16.2. With only the radiative loss of a perfect absorber with that gap, a film's efficiency would be 24.1%."]}, "run_times": {"this_property": ["HSE06 single point with band energies (8 atoms, 128 k-points, bands at 1 k-point): 13 s on 16 vCPUs (AMD EPYC).", "r²SCAN single point with independent-particle optics (8 atoms, 128 k-points, 81 bands, k·p interpolation between the k-points): 30 s on 4 vCPUs (AMD EPYC).", "r²SCAN single point with independent-particle optics (8 atoms, 128 k-points, 1 k-point for the optics, 32 empty bands): 12 s on 4 vCPUs (AMD EPYC).", "Together these used 6.3 vCPU-minutes."]}}